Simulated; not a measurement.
{"formula": "K4LiCu3F12", "space_group": "Im-3m", "property": "band gap", "method": {"name": "HSE06, without phonons or spin–orbit coupling", "program": "dft", "known_error": "In our tests on 44 magnetic insulators of 3d metals, HSE06 missed the measured gap, mostly an edge of absorption, by 0.7 eV on average, and was usually too wide."}, "notes": ["HSE06 can hold up moments and open a false gap in a compound of more than divalent copper that is really a metal.", "The remaining notes are on the crystal's structure and ground state.", "r²SCAN can choose the wrong magnetic order, or give one to a crystal that really has none."], "caution": "The crystal's structure or ground state is in some doubt; see the notes after the results.", "values": {"band_gap_eV": 1.14, "gap_type": null, "least_direct_gap_eV": null}, "structure": {"cell": {"a": 7.984}, "sites": [["K", "8c", 0.25, 0.25, 0.25], ["Li", "2a", 0, 0, 0], ["Cu", "6b", 0, 0.5, 0.5], ["F", "12d", 0.25, 0, 0.5], ["F", "12e", 0.2629, 0, 0]], "relaxed_in": "r²SCAN", "starting_structure": "a calculated one from the Alexandria database"}, "ground_state": {"method": "r²SCAN", "program": "dft", "energy_above_hull_meV_per_atom": 0, "band_gap_eV": 0.23, "magnetic_order": "antiferromagnetic", "kind_of_order_is_decided_in_this_method": false}, "notes_on_the_results": {"notes": ["Whether the gap is direct is left open, since the calculated cell, of 40 atoms, is nearly 8 copies of a smaller one, whose bands it folds together.", "The remaining notes are on the crystal's structure and ground state.", "The magnetic order is undecided, since the states that were compared may fill their orbitals differently.", "In its magnetic order, a distortion strains the crystal by up to 1.8% and shifts atoms by up to 0.06 Å, which is averaged out in the structure that is given."]}, "run_times": {"this_property": ["HSE06 single point with band energies (40 atoms, 3×3×3 k-mesh, bands at 5 k-points, spin-polarised): 97 s on 32 vCPUs (Intel Xeon)."]}}